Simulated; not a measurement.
{"formula": "CaCuBi", "space_group": "F-43m", "property": "relaxed structure and formation energy", "method": {"name": "r²SCAN+rVV10", "program": "dft"}, "notes": ["A learned potential took the relaxation's first steps, and DFT finished it. No distortion of lower symmetry was looked for, except any that an order of spins or orbitals brings, so the crystal may be unstable against one.", "The values with spin–orbit coupling rest on a further run, with no atom moved. All the others leave it out. In our tests on four compounds of Pb, formation energies lay 0.12 eV per atom below measured enthalpies on average without the coupling, and 0.03 below with it.", "The hull is built from a list of measured and predicted phases of these elements, in the same method. Most of those were relaxed by a learned potential and then loosely by DFT, which in a few left the potential's cell as it was.", "In our tests the cohesive energies of 22 transition metals missed by 0.4 eV per atom on average, and a compound carries its elements' errors in proportion.", "Without spin–orbit coupling, which lowers free atoms of Tl, Pb, Bi and Po, the cohesive energy is too high.", "The formation energy is relative to fcc Ca, fcc Cu and rhombohedral Bi."], "caution": "Some of these results are doubtful; see the notes after them.", "structure": {"cell": {"a": 6.605}, "sites": [["Ca", "4a", 0, 0, 0], ["Cu", "4c", 0.25, 0.25, 0.25], ["Bi", "4b", 0.5, 0.5, 0.5]], "relaxed_in": "r²SCAN+rVV10", "before_relaxation": {"source": "a calculated one from the Alexandria database", "space_group": "F-43m", "cell": {"a": 6.707}, "sites": [["Ca", "4a", 0, 0, 0], ["Cu", "4c", 0.25, 0.25, 0.25], ["Bi", "4b", 0.5, 0.5, 0.5]]}}, "values": {"formation_energy_eV_per_atom": -0.561, "energy_above_hull_meV_per_atom": 64, "cohesive_energy_eV_per_atom": 3.53, "band_gap_eV": 0.0, "states_at_fermi_level_per_eV_per_atom": 0.03, "unenhanced_sommerfeld_coefficient_mJ_per_K2_per_mol_of_atoms": 0.06, "density_g_per_cm3": 7.21, "volume_Å3_per_atom": 24.01, "magnetic_order": "none", "formation_energy_with_spin_orbit_eV_per_atom": -0.533, "band_gap_with_spin_orbit_eV": 0.0, "states_at_fermi_level_with_spin_orbit_per_eV_per_atom": 0.07, "dimensions_of_bonding": 3, "is_polar": false, "nearest_neighbours_Å": {"Ca–Cu": 2.86, "Cu–Bi": 2.86}, "neighbours": {"Ca": "4 Cu at 2.86 Å and 6 Bi at 3.30 Å", "Cu": "4 Ca at 2.86 Å and 4 Bi at 2.86 Å", "Bi": "4 Cu at 2.86 Å and 6 Ca at 3.30 Å"}, "lowest_mixture_of_other_formulas": [{"formula": "Ca11Bi10", "space_group": "I4/mmm", "share_of_atoms": 0.583, "formation_energy_eV_per_atom": -0.98, "structure_is_from": "the Materials Project"}, {"formula": "Cu", "share_of_atoms": 0.333}, {"formula": "CaBi2", "space_group": "Cmcm", "share_of_atoms": 0.083, "formation_energy_eV_per_atom": -0.641, "structure_is_from": "the Materials Project"}], "energy_above_that_mixture_meV_per_atom": 64}, "notes_on_the_results": {"notes": ["The states at the Fermi level are averaged over about 0.1 eV. Its bands overlap so little that this average may be what gives it most of them, so they and the Sommerfeld coefficient are only rough.", "Another structure of this formula, one from the Materials Project in space group P6_3/mmc, lies 11 meV per atom below the crystal. That structure has a formation energy of −0.572 eV per atom and 24.3 Å³ per atom, and is listed with 6 atoms in its primitive cell. On its own mesh of k-points, that structure's gap is zero in r²SCAN+rVV10. The Materials Project or the COD lists a sample in that space group.", "The relaxed crystal is itself among the listed phases, one built by analogy with a form of CaAuBi.", "No lower state came from starting with parallel spins.", "It has no gap, as the valence and conduction bands overlap, by at least 0.03 eV.", "With spin–orbit coupling it has no gap, as the valence and conduction bands overlap by at least 0.42 eV. Without it there is none, as they overlap by at least 0.03 eV. The two overlaps come from different k-points, so a change in them needn't all be the coupling's.", "Its bands, in r²SCAN+rVV10, touch or overlap only slightly, and that functional can close a real gap."], "on_the_method": {"known_error": "On compounds with a large volume per atom in our tests, it missed measured formation enthalpies by 0.06 eV per atom and volumes by 1.7% on average. Its competing phases and elements may have used any of our builds. Put on one zero, their energies agreed within 0.13 meV per atom in nine of ten, but about one magnetic run in fifty ended in another state."}}, "run_times": {"relaxation_and_ground_state": ["The learned potential PET-MAD, first guess at the structure, which DFT may not use (3 atoms): 12 s on 4 vCPUs (Intel Xeon).", "r²SCAN+rVV10 single point, 4 runs (3 atoms): from 5 s (5×5×5 k-mesh, spin-polarised) to 9 s (432 k-points, spin-polarised, light settings) on 4 vCPUs (Intel Xeon), summing to 27 s.", "r²SCAN+rVV10 relaxation, 2 runs (3 atoms, 4 steps): 6 s (8×8×8 k-mesh) and 21 s (14×14×14 k-mesh) on 4 vCPUs (Intel Xeon).", "r²SCAN+rVV10 single point with band energies, 3 runs (3 atoms, 9×9×9 k-mesh): from 7 s (bands at 5 k-points) to 13 s (bands at 332 k-points) on 4 vCPUs (Intel Xeon), summing to 33 s.", "r²SCAN+rVV10 single point with density of states (3 atoms, 12×12×12 k-mesh): 13 s on 4 vCPUs (Intel Xeon).", "r²SCAN+rVV10+SOC single point with density of states (3 atoms, 12×12×12 k-mesh): 23 s on 16 vCPUs (Intel Xeon).", "r²SCAN+rVV10+SOC single point with band energies (3 atoms, 12×12×12 k-mesh, bands at 7 k-points): 24 s on 4 vCPUs (Intel Xeon).", "Together these used 15 vCPU-minutes."]}}